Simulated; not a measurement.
{"formula": "Ba5Cr3O12F", "space_group": "P6_3", "property": "electric field gradients and quadrupole couplings", "method": {"name": "r²SCAN+U (U = 1 eV on Cr)", "program": "dft", "known_error": "In our tests on 74 crystals, none a known magnet or with a U, 83 quadrupole couplings lay typically 10% from the measured ones, but small ones can be far off, and in four salts with nearly degenerate d orbitals Fe's Mössbauer splittings were mostly 1.6 to 3 times too large."}, "notes": ["The gradients are for atoms at rest. Vzz is the tensor's principal value of largest size. A coupling is the size of eQVzz/h, for the isotope's tabulated quadrupole moment Q (Stone, IAEA, INDC(NDS)-0833, 2021). A site's number counts its element's sites in the structure's order.", "The gradients are those of the magnetic state, whose order, uneven filling of the orbitals or slight distortion can give a site a gradient or an asymmetry that the structure's symmetry forbids. Where it makes a site's atoms differ, the largest is given. An NQR line leaves out the hyperfine field of that order, which would split it.", "The remaining notes are on the crystal's structure and ground state.", "r²SCAN+U can choose the wrong magnetic order, or give one to a crystal that really has none.", "With a U, an order of the d orbitals can distort a crystal far more than it really does."], "caution": "Some of these results are doubtful; see the notes after them.", "values": {"sites": {"Ba1": {"Vzz_1e21_V_per_m2": -8.2, "asymmetry": 0.0, "isotope": "137Ba", "quadrupole_coupling_size_MHz": 46.8, "highest_NQR_line_MHz": 23.4}, "Ba2": {"Vzz_1e21_V_per_m2": -10.8, "asymmetry": 0.0, "isotope": "137Ba", "quadrupole_coupling_size_MHz": 61.9, "highest_NQR_line_MHz": 30.9}, "Ba3": {"Vzz_1e21_V_per_m2": -2.51, "asymmetry": 0.38, "isotope": "137Ba", "quadrupole_coupling_size_MHz": 14.3, "highest_NQR_line_MHz": 7.33}, "Cr": {"Vzz_1e21_V_per_m2": 9.41, "asymmetry": 0.2, "isotope": "53Cr", "quadrupole_coupling_size_MHz": 34.1, "highest_NQR_line_MHz": 17.2}, "O1": {"Vzz_1e21_V_per_m2": -4.1, "asymmetry": 0.8, "Vzz_axis": "at 88° to its shortest bond (to Cr)", "isotope": "17O", "quadrupole_coupling_size_MHz": 2.54, "highest_NQR_line_MHz": 0.694}, "O2": {"Vzz_1e21_V_per_m2": -4.81, "asymmetry": 0.43, "Vzz_axis": "at 88° to its shortest bond (to Cr)", "isotope": "17O", "quadrupole_coupling_size_MHz": 2.98, "highest_NQR_line_MHz": 0.863}, "O3": {"Vzz_1e21_V_per_m2": -4.32, "asymmetry": 0.83, "Vzz_axis": "at 88° to its shortest bond (to Cr)", "isotope": "17O", "quadrupole_coupling_size_MHz": 2.67, "highest_NQR_line_MHz": 0.727}, "O4": {"Vzz_1e21_V_per_m2": -3.68, "asymmetry": 0.93, "Vzz_axis": "at 89° to its shortest bond (to Cr)", "isotope": "17O", "quadrupole_coupling_size_MHz": 2.28, "highest_NQR_line_MHz": 0.609}, "F": {"Vzz_1e21_V_per_m2": -0.164, "asymmetry": 0.0}}}, "structure": {"cell": {"a": 10.4, "c": 7.867}, "sites": [["Ba", "2b", "1/3", "2/3", 0], ["Ba", "2b", "1/3", "2/3", 0.5002], ["Ba", "6c", 0.0153, 0.2554, 0.253], ["Cr", "6c", 0.0334, 0.4018, 0.7539], ["O", "6c", 0.085, 0.34, 0.5815], ["O", "6c", 0.0969, 0.3564, 0.929], ["O", "6c", 0.1259, 0.5907, 0.7496], ["O", "6c", 0.1547, 0.6758, 0.2527], ["F", "2a", 0, 0, 0.2779]], "relaxed_in": "r²SCAN+U (U = 1 eV on Cr)", "starting_structure": "a calculated one from the Materials Project"}, "ground_state": {"method": "r²SCAN+U", "program": "dft", "energy_above_hull_meV_per_atom": 0, "magnetic_order": "ferromagnetic", "kind_of_order_is_decided_in_this_method": false}, "notes_on_the_results": {"notes": ["By Löwdin's projections, O1's p orbital along the axis of Vzz holds 1.71 electrons, and the two across it 1.57 each on average; O2's p orbital along the axis of Vzz holds 1.71 electrons, and the two across it 1.56 each on average; O3's p orbital along the axis of Vzz holds 1.70 electrons, and the two across it 1.57 each on average. These counts move charge from anions to cations, so they compare only between sites with like neighbours, and to about 0.03 electron. In our tests an imbalance of under 0.2 electron followed the gradient poorly.", "Where the asymmetry is near 1, Vzz's sign and axis say little.", "The remaining notes are on the crystal's structure and ground state.", "The crystal's relaxation began in space group P6_3/m with 42 atoms in the primitive cell, and didn't keep that symmetry.", "The magnetic order is undecided, since the lowest states are too close to rank with confidence.", "The electrons with a U may settle in several states, and this is the lowest that a search found in this cell.", "In our tests on oxides of tetravalent or pentavalent Cr, so narrow a gap in r²SCAN with a U was typically a quarter of HSE06's. So it may be several times too narrow, though the only one that we could set against measurement was too wide."]}, "run_times": {"this_property": ["r²SCAN+U single point with electric field gradients (42 atoms, 80 k-points, spin-polarised): 1.8 min on 16 vCPUs (AMD EPYC).", "r²SCAN+U single point (42 atoms, 80 k-points, spin-polarised): 2.0 min on 16 vCPUs (AMD EPYC).", "Together these used 60 vCPU-minutes."]}}